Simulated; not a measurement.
{"formula": "GaCr2VO6", "space_group": "R3", "property": "band gap and magnetic moments under pressure", "method": {"name": "r²SCAN+U (U = 1 eV on Cr and 1 eV on V), from cells of slightly less and more volume with the shape and atoms relaxed, at 0 K", "program": "dft", "known_error": "In our tests of r²SCAN on nine mostly stiff crystals without moments, the gap's dE/d ln V was on average 1.0 eV from the measured one and its dE/dP 7 meV per GPa, though a soft crystal's error per GPa can be many times that, and those tests say nothing of a magnet's slopes."}, "notes": ["The remaining notes are on the crystal's structure and ground state.", "In our tests on oxides, the gap in r²SCAN with a U missed measured ones by 0.5 eV on average, and was about as often too wide as too narrow.", "r²SCAN+U can choose the wrong magnetic order, or give one to a crystal that really has none."], "structure": {"cell": {"a": 4.999, "c": 13.633}, "sites": [["Ga", "3a", 0, 0, 0], ["Cr", "3a", 0, 0, 0.2025], ["Cr", "3a", 0, 0, 0.7049], ["V", "3a", 0, 0, 0.5035], ["O", "9b", 0.0006, 0.3063, 0.6069], ["O", "9b", 0.0331, 0.672, 0.7725]], "relaxed_in": "r²SCAN+U (U = 1 eV on Cr and 1 eV on V)", "starting_structure": "a calculated one from the Alexandria database"}, "values": {"gap_slope_with_pressure_meV_per_GPa": -5.6, "gap_slope_with_log_volume_eV": 1.3, "least_direct_gap_slope_with_log_volume_eV": 1.36, "log_moment_slope_with_log_volume": 0.23, "hydrostatic_bulk_modulus_GPa": 233}, "ground_state": {"method": "r²SCAN+U", "program": "dft", "energy_above_hull_meV_per_atom": 21, "band_gap_eV": 1.6, "magnetic_order": "antiferromagnetic"}, "notes_on_the_results": {"notes": ["With 2% less and more volume (steps of 0.02 in ln V), and the shape and atoms relaxed, in the same magnetic order, the pressure changes by +4.85 and −4.45 GPa, which is a bulk modulus of 233 GPa. Each 1% of volume changes a by 0.32% and c by 0.37%.", "The r²SCAN+U gap changes by −27 meV when squeezed and by +25 meV when stretched, so dE/d ln V is 1.30 eV and dE/dP is −5.6 meV per GPa.", "The least direct gap changes by −28 meV when squeezed and by +26 meV when stretched, so its dE/d ln V is 1.36 eV and its dE/dP is −5.8 meV per GPa.", "The integral of the spin density's size, which is 0.81 μB per atom, changes by −0.46% when squeezed and by +0.46% when stretched, so d ln m/d ln V is 0.23."]}, "run_times": {"this_property": ["r²SCAN+U relaxation in a fixed cell, 5 runs (20 atoms, 242 k-points, spin-polarised): from 24 s (2 steps) to 40 s (5 steps) on 16 vCPUs (AMD EPYC), summing to 2.6 min.", "r²SCAN+U single point with band energies, 3 runs (20 atoms, 242 k-points, bands at 37 k-points, spin-polarised): 22 to 30 s each on 16 vCPUs (AMD EPYC), summing to 79 s.", "Together these used 62 vCPU-minutes."]}}